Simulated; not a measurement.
{"formula": "MoSeS", "space_group": "R3m", "property": "spontaneous polarisation and its reversal", "method": {"name": "r²SCAN+rVV10, with a search for a non-polar structure from which the Berry phase could be followed, at 0 K", "program": "The DFT code, with our own scripts for that search", "known_error": "The search can miss a real ferroelectric, as in our tests it did NaNO₂, which reverses by turning its groups."}, "caution": "The crystal's structure or ground state is in some doubt; see the notes after the results.", "values": {"spontaneous_polarisation_μC_per_cm2": null, "switching_barrier_upper_bound_meV_per_atom": null, "polar_well_depth_upper_bound_meV_per_atom": null, "ideal_switching_field_upper_bound_MV_per_cm": null}, "structure": {"cell": {"a": 3.24, "c": 19.014}, "sites": [["Mo", "3a", 0, 0, 0], ["Se", "3a", 0, 0, 0.4223], ["S", "3a", 0, 0, 0.2534]], "relaxed_in": "r²SCAN+rVV10", "starting_structure": "a calculated one from the Open Quantum Materials Database"}, "ground_state": {"method": "r²SCAN+rVV10", "program": "dft", "energy_above_hull_meV_per_atom": 7, "magnetic_order": "none"}, "notes_on_the_results": {"notes": ["No polarisation is given. It would be the change from a non-polar structure that lies halfway between the crystal and a copy with its whole polarisation reversed. No such structure was found in the crystal's own cell that the atoms could reach by moving directly, without colliding. A non-polar structure that leads to no such copy may still lie nearby. Each atom is taken straight to a nearby place of its kind in the reversed copy, so routes on which a group turns far, and most on which layers slide, aren't tried.", "The remaining notes are on the crystal's structure and ground state.", "At its size, the gap in r²SCAN+rVV10 is typically 20 to 40% too narrow, by our tests, and can be under half the real one."]}}